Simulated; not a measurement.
{"material": "amorphous Sb₂₇Ge₂₂Sn₁₅Te₃₆", "nominal_atomic_percent": {"Ge": 22.0, "Sb": 27.0, "Sn": 15.0, "Te": 36.0}, "how_its_cells_were_made": "A learned potential (a NEP) cooled 6 melts of about 100 atoms (starting temperature 1200 K) at 0.7 K/ps, under 0.3 GPa, and another, PET-MAD, annealed them. VASP, in r²SCAN+rVV10 without spin, then relaxed each glass's atoms and volume at 0 K. The melts were cooled under a load, which was chosen to bring six trial glasses near their measured densities. So fast a quench leaves more disorder than a real glass has, and the composition may really crystallise or unmix.", "cell": "Number 5 of 6. One cell's values scatter about the glass's.", "atoms_in_the_cell": {"Ge": 21, "Sb": 26, "Sn": 15, "Te": 35}, "structure": {"method": "A learned potential's quench, last relaxed in r²SCAN+rVV10 by our DFT code.", "cubic_cell_side_angstrom": 14.58, "positions_angstrom": {"Ge": [[11.08, 10.5, 6.14], [12.38, 4.48, 0.07], [2.56, 5.48, 11.05], [9.35, 3.71, 10.26], [8.55, 1.02, 13.68], [14.51, 7.46, 1.95], [5.1, 0.3, 7.83], [4.94, 10.24, 11.48], [9.98, 0.11, 11.86], [10.84, 11.36, 2.21], [8.68, 4.37, 1.38], [3.6, 7.71, 8.64], [9.17, 5.29, 8.33], [1.15, 14.47, 3.72], [12.35, 4.67, 7.15], [2.72, 8.27, 14.09], [9.0, 3.43, 13.69], [5.29, 10.38, 2.45], [7.75, 1.85, 9.74], [11.09, 4.08, 12.52], [14.35, 13.53, 1.92]], "Sb": [[11.38, 7.87, 5.69], [9.25, 11.64, 4.48], [12.12, 2.68, 9.09], [2.61, 4.64, 7.03], [13.33, 4.9, 10.48], [0.32, 10.21, 4.3], [14.21, 0.73, 8.19], [8.73, 13.93, 9.53], [4.49, 5.15, 9.21], [14.38, 6.21, 14.17], [5.95, 0.31, 13.41], [12.59, 9.2, 2.97], [3.7, 0.27, 10.14], [12.2, 1.59, 11.94], [5.63, 2.39, 11.35], [11.3, 6.88, 8.47], [1.47, 7.82, 10.24], [1.65, 4.11, 0.24], [0.97, 3.38, 11.57], [14.35, 13.77, 10.65], [7.44, 2.49, 2.89], [2.1, 12.44, 9.52], [13.4, 11.93, 6.11], [1.9, 2.28, 9.03], [5.22, 13.96, 3.92], [14.32, 7.89, 6.11]], "Sn": [[9.39, 7.91, 2.82], [8.18, 10.76, 13.32], [7.56, 9.49, 8.33], [11.7, 2.01, 3.34], [8.16, 6.02, 4.87], [8.42, 0.23, 5.69], [0.35, 5.98, 8.32], [10.67, 7.36, 11.64], [12.75, 11.33, 10.05], [13.52, 0.05, 14.14], [2.0, 4.05, 3.54], [4.8, 5.52, 1.94], [3.3, 12.9, 0.04], [1.83, 13.29, 6.12], [12.38, 10.64, 14.35]], "Te": [[3.76, 11.68, 4.68], [9.75, 3.86, 6.12], [14.25, 5.74, 3.95], [11.06, 5.07, 2.33], [2.43, 11.14, 12.01], [5.6, 2.82, 0.78], [4.67, 10.11, 8.53], [7.93, 8.7, 11.15], [6.67, 12.91, 7.12], [13.65, 2.45, 1.18], [2.52, 8.0, 2.2], [7.44, 4.73, 12.01], [13.13, 9.1, 11.82], [5.14, 9.52, 14.35], [10.34, 8.57, 14.44], [3.19, 0.63, 2.23], [6.72, 2.33, 7.35], [12.22, 13.34, 3.46], [10.65, 0.07, 7.5], [7.35, 9.55, 4.3], [5.73, 4.53, 4.48], [3.08, 7.42, 6.08], [1.09, 11.35, 1.38], [3.73, 5.71, 13.48], [9.43, 0.51, 1.52], [1.64, 0.4, 13.27], [7.36, 6.62, 0.97], [3.46, 1.08, 5.98], [10.36, 10.74, 8.63], [7.06, 6.68, 7.48], [0.09, 2.11, 4.74], [6.58, 12.59, 1.71], [10.68, 12.2, 12.36], [6.41, 12.63, 11.51], [0.07, 10.17, 8.11]]}}, "density": {"method": "The volume that VASP's r²SCAN+rVV10 gave after the learned potential's quench.", "known_error": "It was about 4% under the measured density in 32 chalcogenide glasses and films.", "g_per_cm3": 5.86}, "thermal_conductivity": {"method": "Calculated by the harmonic theory of Allen and Feldman, in r²SCAN+rVV10 without spin, by our plane-wave PAW DFT code. That relaxed the cell's atoms again at its volume, to 0.003 eV/Å, and found its force constants by perturbation theory, at 300 eV and Γ. They were interpolated to 4×4×4 wavevectors. The long-ranged forces of the Born charges are left out in this cell, where the filled and empty levels at that k-point, which may be a defect's, lie within 0.5 eV, and the levels there are smeared by 0.05 eV. A mode's diffusivity sums its couplings to the others by the heat flux, and we gave that sum's delta function a Gaussian's standard deviation of 0.31 meV, which is four spacings of the lower half of the modes. The modes have Bose–Einstein statistics, and the structure is frozen at every temperature. Anharmonicity, the long free paths of sound waves, any electrons' heat and a film's interfaces are left out.", "known_error": "It usually reads low, and it failed its check on changes. For about 35 chalcogenide glasses and films at room temperature, it gave a median of about 0.75 of the measured value, and 0.6 to 1.15 for eight in ten. Most bulk selenides read about 0.7, as did Ge₂Sb₂Te₅, the best-measured film, while one laboratory's films and two Te-rich glasses mostly read high. It followed the changes among bulk Ge–Ga–Se glasses, but among like tellurides it did worse than assuming none. Other temperatures are unchecked, and many such glasses soften or crystallise below 600 K.", "at_300_k_w_per_m_k": 0.162, "along_x_y_and_z_at_300_k_w_per_m_k": [0.163, 0.157, 0.166], "by_temperature_w_per_m_k": {"100 K": 0.152, "150 K": 0.158, "200 K": 0.16, "250 K": 0.161, "300 K": 0.162, "400 K": 0.162, "500 K": 0.163, "600 K": 0.163}}, "run_times": ["r²SCAN+rVV10 relaxation, perturbation theory and Allen–Feldman sums in our DFT code (97 atoms): 1,160 s on 16 vCPUs (AMD EPYC)."]}